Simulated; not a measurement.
{"formula": "Er2Zn17", "space_group": "R-3m", "property": "optical response and colour of a metal", "method": {"name": "r²SCAN", "program": "our DFT code", "known_error": "In our tests on 21 metals, its reflectance near 633 nm missed the measured one by 4 percentage points in the median, but by 19 to 28 in copper, TiN and AuAl₂, and in an earlier test by 38 in VN."}, "notes": ["The spectrum is that of independent particles, without local fields or spin–orbit coupling. The free electrons' damping isn't calculated, but taken as 0.1 eV. The transitions between bands are smeared by 0.1 eV, and their lifetimes, which would smooth peaks and dips, are left out.", "A reflectance is a flat surface's at normal incidence, and the colour is that of its mirror reflection in daylight. They and ε are means over polarisations. The film is free-standing and has that mean ε, and the sunlight is AM1.5G. The sphere is far smaller than the wavelength, and a value for a range is a mean over photon energy. The dip is the lowest clear local minimum from 390 to 750 nm, and its place is only rough.", "The 4f electrons of Er are held in the core, so every transition from or to them is missing.", "The lowest plasmon is taken as the first energy at which ε₁ rises through zero with an ε₂ under 2, or under 5 if that zero is sharp. The strongest peak of energy loss can lie far higher. Over 8 eV ε₁ often grazes zero, so the plasmon can be many eV wide, and another zero could have counted. Its energy hasn't been tested against measurement.", "The remaining notes are on the crystal's structure and ground state.", "Er is calculated as trivalent, with its 4f electrons held in the core, so their moment and levels are left out. Its PAW file is pslibrary's, regenerated with an added f projector that was set by agreement with VASP."], "structure": {"cell": {"a": 8.816, "c": 12.934}, "sites": [["Er", "6c", 0, 0, 0.3349], ["Zn", "6c", 0, 0, 0.0996], ["Zn", "9d", 0.5, 0, 0.5], ["Zn", "18f", 0.2973, 0, 0], ["Zn", "18h", 0.1622, 0.8378, 0.4861]], "relaxed_in": "r²SCAN", "starting_structure": "a measured one from the Crystallography Open Database"}, "values": {"unscreened_plasma_energy_of_free_electrons_eV": 4.5, "least_unscreened_plasma_energy_over_polarisations_eV": 4.42, "polarisation_of_plasmon_and_onset": "none, as they are those of the mean ε", "lowest_plasmon_eV": 12.62, "interband_onset_eV": null, "reflectance_percent": {"450 nm": 66, "550 nm": 59, "633 nm": 59, "650 nm": 60}, "permittivity_at_633_nm": {"ε1": -0.92, "ε2": 28}, "dip_in_reflectance": {"wavelength_nm": 600, "reflectance_percent": 58}, "interband_ε2": {"0.5 eV": 95, "0.75 eV": 69, "1 eV": 43, "1.25 eV": 30, "1.5 eV": 29, "2 eV": 27, "3 eV": 23, "5 eV": 5.4}, "plasmonic_quality_−ε1/ε2_at_633_nm": 0.03, "colour_CIELAB": {"L*": 82, "a*": 1, "b*": -6, "C*": 6}, "sunlight_absorbed_by_an_opaque_piece_percent": 35, "daylight_through_a_10_nm_film_percent": 14, "width_of_hyperbolic_range_eV": 0.0, "absorption_of_a_small_sphere_in_water_um2_per_um3": {"400 to 700 nm": 8.7, "700 to 1350 nm": 4.3}, "mean_interband_ε2_from_800_to_2500_nm": 50}, "ground_state": {"method": "r²SCAN", "program": "our DFT code", "energy_above_hull_meV_per_atom": 0, "magnetic_order_without_4f_moments": "none"}, "notes_on_the_results": {"notes": ["The free electrons' plasma energy is 4.50 eV (4.4 across c and 4.7 along c). The mean ε₁ first rises through zero at 1.46 eV, but with an ε₂ of 29 that is too damped to count as a plasmon. The lowest zero that is sharp, or has little loss, is the plasmon at 12.62 eV.", "The mean ε₂ of the transitions between bands is already over 1 at 0.3 eV, the lowest energy that is looked at, so no onset is given. A clear window, in which it stays under 1 just above the plasmon, is looked for only where the plasmon lies under 5 eV.", "At 633 nm, depending on the polarisation, it reflects 61% across c and 57% along c, a contrast of 4 points.", "The absorption of a small sphere of it in water has no strong, clear peak between 0.5 and 5 eV, but rises to 62 μm² per μm³ by 5 eV. The sphere's plasmon needs ε₁ near −3.5 and a small ε₂.", "From 1.99 eV to 2.43 eV, ε₁ is negative for one polarisation and positive for another, and that is the widest of several such stretches. But to count as hyperbolic it has to be larger in size than ε₂ in both, and no such range is 0.05 eV wide. Within that stretch it comes nearest at 2.41 eV, where ε is −1.3 + 31i across c and 1.4 + 35i along c."]}, "run_times": {"this_property": ["Our DFT code, r²SCAN single point with independent-particle optics (19 atoms, 200 k-points, 98 empty bands, k·p interpolation between the k-points): 34 min on 4 vCPUs (AMD EPYC)."]}}